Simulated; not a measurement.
{"formula": "In7GaO12", "space_group": "C2/c", "property": "core-level binding energy in X-ray photoemission", "of": {"line": "Ga 2p3/2"}, "method": {"name": "HSE06 without the valence electrons' spin–orbit coupling, with a core electron taken out of one atom in a supercell of 40 atoms, and the valence electrons relaxed (ΔSCF)", "program": "dft", "known_error": "In our tests without moments, this calculation in HSE06 put 15 measured lines of elements past Ti too low by 0.4 to 2.8 eV, so only differences between one element's crystals should be set against measurements."}, "notes": ["The hole leaves the supercell charged. The DFT code adds 0.61 eV for its periodic images, with the electrons' permittivity of 4.3 that it gives in r²SCAN.", "Counted from the valence band's top, an energy tells as much of that top as of the atom's charge, and a spectrum that is counted from the Fermi level would lie higher.", "The energies are the calculation's own, with no measured line to set their scale. In the supercell, the DFT code's search for a lower state of the electrons was off. Satellites, vibrations and surfaces are left out.", "The remaining notes are on the crystal's structure and ground state.", "The gap of an oxide of Zn, Cd, In or tetravalent Sn in r²SCAN is often half the real one."], "values": {"binding_energy_from_the_valence_band_top_eV": 1111.8, "counted_from": "the valence band's top"}, "structure": {"cell": {"a": 14.171, "b": 10.045, "c": 10.043, "beta": 134.84}, "sites": [["In", "4a", 0, 0, 0], ["In", "4e", 0, 0.2204, 0.25], ["In", "4e", 0, 0.7093, 0.25], ["In", "8f", 0.2148, 0.2512, 0.7178], ["In", "8f", 0.2446, 0.4973, 0.5299], ["Ga", "4b", 0, 0.5, 0], ["O", "8f", 0.0841, 0.3729, 0.4545], ["O", "8f", 0.098, 0.1341, 0.7419], ["O", "8f", 0.1269, 0.3665, 0.0392], ["O", "8f", 0.1336, 0.4155, 0.7617], ["O", "8f", 0.1346, 0.1396, 0.2293], ["O", "8f", 0.1398, 0.0983, 0.5065]], "relaxed_in": "r²SCAN", "starting_structure": "an ordered model of a disordered alloy, made by putting other elements into a structure from the Materials Project or the Crystallography Open Database and relaxing it with the learned potential PET-OMat"}, "ground_state": {"method": "r²SCAN", "program": "dft", "energy_above_hull_meV_per_atom": 19, "magnetic_order": "none"}, "notes_on_the_results": {"notes": ["The same calculation in plain r²SCAN gives 1117.93 eV. Part of that difference is the core's own, and alike in all of the element's crystals."]}, "run_times": {"this_property": ["HSE06 single point (40 atoms, 16 k-points): 53 s on 16 vCPUs (AMD EPYC).", "r²SCAN DFPT permittivity and Born charges with their ground state (40 atoms, 32 k-points, further k-points of its own for the field's response): 3.4 min on 16 vCPUs (AMD EPYC).", "pydefect, image-charge correction: 2 s on 4 vCPUs (Intel Xeon).", "HSE06 ΔSCF core-level binding energy from a ground state and a spin-polarised core-hole run (40 atoms, 16 k-points): 18 min on 16 vCPUs (AMD EPYC).", "r²SCAN single point (40 atoms, 16 k-points): 21 s on 4 vCPUs (AMD EPYC).", "r²SCAN ΔSCF core-level binding energy from a ground state and a spin-polarised core-hole run (40 atoms, 16 k-points): 34 s on 16 vCPUs (AMD EPYC).", "Together these used 6.1 vCPU-hours."]}}